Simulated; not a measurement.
{"formula": "Sr2SnS4", "space_group": "Ama2", "property": "point defect", "of": {"defect": "La on Sr's site", "site": ["Sr", "4a", 0, 0, 0]}, "method": {"name": "HSE06 supercell at one k-point, with the atoms held where r²SCAN+rVV10 left them after a search in PBEsol, and corrected for its size", "program": "VASP 6.6.1, with our DFT code for the band gap and the permittivities, and pydefect 0.10.1 for the correction"}, "notes": ["Charges from +1 to −3 were calculated, in a supercell of 56 atoms whose images lie 12.3 Å apart. There, at one mean-value k-point, away from Γ, VASP relaxed 21 defect structures with PBEsol, and then, with r²SCAN+rVV10, the best at each charge that the defect held. A relaxation stops, often at its first step in the second functional, once it is predicted to gain under 4 meV more in the first or 8 meV in the second, and that gain is counted. One that runs out of steps may have up to 50 meV left. The size correction (after Kumagai and Oba) uses a static permittivity of 10.5 to 11.2 by axis. Of two sites it is on the one that is lowest at a charge of +1, by 0.27 eV in PBEsol. Its other charges were started only there, and on another site its levels may differ.", "This La has its usual valence at a charge of +1, so at −1 and −3 the last electrons may be trapped on the host's atoms beside it. Only the nearest neighbours are listed, so longer bonds may be left out.", "The remaining notes are on the crystal's structure and ground state.", "The gap in r²SCAN+rVV10 is typically 20 to 30% too narrow, by our tests."], "caution": "Some of these results are doubtful; see the notes after them.", "values": {"host_band_gap_eV": 3.61, "stable_charges": null, "transition_levels": [{"charges": "+1/-1", "above_valence_band_eV": null, "below_conduction_band_eV": null}, {"charges": "-1/-3", "above_valence_band_eV": null, "below_conduction_band_eV": null}]}, "structure": {"cell": {"a": 9.981, "b": 10.312, "c": 7.269}, "sites": [["Sr", "4a", 0, 0, 0], ["Sr", "4b", 0.25, 0.1912, 0.4607], ["Sn", "4b", 0.25, 0.2773, 0.9725], ["S", "4b", 0.25, 0.0701, 0.8145], ["S", "4b", 0.25, 0.4396, 0.7378], ["S", "8c", 0.0546, 0.2742, 0.1646]], "relaxed_in": "r²SCAN+rVV10", "starting_structure": "a measured one from the Crystallography Open Database"}, "ground_state": {"method": "r²SCAN+rVV10", "program": "our DFT code", "energy_above_hull_meV_per_atom": 20, "magnetic_order": "none"}, "notes_on_the_results": {"notes": ["VASP then ran HSE06 on six of the defect's structures and on the perfect cell, with the atoms held. Those are the states that were stable in r²SCAN or might become so, with any other spin that lay lowest in PBEsol but that neither of the two could hold, and the hybrid hasn't tested any other charge. The valence-band top is the perfect cell's highest level, moved by r²SCAN's step from its k-point to the true top, and the gap of 3.6 eV is HSE06's by our DFT code. These values leave out spin–orbit coupling, which narrows the ground state's gap by 0.02 eV.", "As the Fermi level rises through the gap, the defect's charge seems to go from +1 to −1, then −3. (+1/−1) isn't settled: at a charge of 0, the study in r²SCAN, with self-interaction taken out, traps its electron, and the hybrid binds it less than that study does, and by under 0.6 eV if at all, on a structure from that study. Whatever that state's energy, the charges +1 and −1 cross 2.89 eV above the valence-band top and 0.72 eV below the conduction-band bottom, so the donor level is at least that deep. The charge of −1 may not be stable at all, since the state at a charge of 0 may lie lower. (−1/−3) isn't settled, and came out 3.08 eV above the valence-band top and 0.53 eV below the conduction-band bottom. It takes more than one electron at once (negative U), and there the charge −2 lies 0.18 eV higher.", "Counting from the valence-band top, the study from r²SCAN+rVV10's energies, in the same gap, has (+1/0) at 2.62 eV; (0/−3) unsettled at 3.03 eV. That study's energy at a charge of 0 isn't plain r²SCAN's, whose self-interaction tends to spread a carrier. The trapped electron's energy is taken from its orbital, as calculated in the same structure without that carrier. Not all of that study's levels are settled.", "At a charge of +1, it has 8 S at 2.88 to 3.26 Å, where Sr had 8 S at 2.93 to 3.41 Å. At a charge of −1, it has 8 S at 2.87 to 3.59 Å and 1 Sn at 3.47 Å, where Sr had 8 S at 2.93 to 3.41 Å, and one S atom has moved 1.0 Å off its site. At a charge of −3, it has 5 S at 2.71 to 3.07 Å, where Sr had 8 S at 2.93 to 3.41 Å (of which 3 S are now 3.35 to 3.95 Å away), and lies 0.8 Å off the site, and one S atom has moved 1.3 Å off its site.", "With self-interaction taken out, the study in r²SCAN traps an electron 0.99 eV from the conduction-band bottom, at a charge of 0. Methods can differ by half an eV or more on such a carrier, even on one structure.", "At a charge of −2 and −3 at least one starting structure didn't settle, or rearranged the whole cell, and is left out. Where La has a partly filled d or f shell, its levels are less sure, since its structures and spins come from semilocal functionals, and a hybrid too can misplace such a shell.", "These further numbers aren't settled. A state at a charge of 0 isn't counted, since a carrier is bound less than in r²SCAN with its self-interaction taken out. If it is counted, then by HSE06's own states, at +1, 0, −1, −2 and −3, the metastable (+1/0) lies 0.52 eV below the conduction-band bottom.", "HSE06 often makes so wide a gap too narrow, by a few tenths of an eV or, in the widest, by over 2 eV, so levels may lie further from one edge or both than is given, and one just inside the true gap may be missed."], "on_the_method": {"known_error": "Twenty donors' levels were 0.13 eV from measured ones on average, but the eight deeper than 0.1 eV were 0.3 off and the worst 1.2."}}, "run_times": {"this_property": ["Our DFT code, r²SCAN single point, 2 runs (14 atoms): 14 s (32 k-points) and 26 s (108 k-points) on 4 vCPUs (AMD EPYC).", "Our DFT code, r²SCAN single point with band energies (14 atoms, 32 k-points, bands at 55 k-points): 16 s on 16 vCPUs (AMD EPYC).", "Our DFT code, r²SCAN single point with band energies (14 atoms, 32 k-points, bands at 15 k-points): 21 s on 4 vCPUs (AMD EPYC).", "Our DFT code, HSE06 single point with band energies (14 atoms, 18 k-points, bands at 2 k-points): 54 s on 16 vCPUs (AMD EPYC).", "Our DFT code, r²SCAN single point with band energies (14 atoms, 63 k-points, bands at 4 k-points): 15 s on 4 vCPUs (AMD EPYC).", "Our DFT code, r²SCAN DFPT Γ-point phonons, permittivity and Born charges with their ground state (14 atoms, 32 k-points, further k-points of its own for the field's response): 35 s on 16 vCPUs (AMD EPYC).", "pydefect, finite-size charge corrections, 30 runs: 2 to 3 s each on 4 vCPUs, summing to 65 s.", "Its runs, timed or not, include those on the perfect crystal, and the semilocal search for the defect's structures."]}}